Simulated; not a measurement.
{"formula": "YTi2In4", "space_group": "I4/mmm", "property": "plasma frequency and Fermi velocity", "method": {"name": "r²SCAN", "program": "The DFT code and BoltzTraP2 26.3.1", "known_error": "In our tests on 28 metals, its plasma frequencies missed the measured ones by 13% in the median and were mostly too high, most of all in the magnets Fe and FeSn, at 1.7 and 2.6 times the measured."}, "notes": ["BoltzTraP2 interpolated the bands from 80 irreducible k-points. The sums over the Fermi surface are at 300 K, without spin–orbit coupling. The plasma frequency is Drude's, unscreened. All electrons are taken to have one mean free path λ, which isn't calculated. Correlations that make electrons heavier are left out.", "These are the figures of the magnetic order that is given, and can change much with that order.", "The remaining notes are on the crystal's structure and ground state.", "r²SCAN can give a metal moments that are too large, or that the real one lacks, and can choose the wrong order."], "values": {"plasma_frequency_eV": 2.55, "rms_fermi_velocity_1e5_m_per_s": 3.23, "resistivity_times_mean_free_path_1e-16_ohm_m2": 26.0, "lowest_plasma_frequency_eV": 2.45, "highest_plasma_frequency_eV": 2.74, "resistivity_times_mean_free_path_along_best_axis_1e-16_ohm_m2": 23.2, "resistivity_times_mean_free_path_along_worst_axis_1e-16_ohm_m2": 27.7}, "structure": {"cell": {"a": 7.263, "c": 5.829}, "sites": [["Y", "2a", 0, 0, 0], ["Ti", "4d", 0, 0.5, 0.25], ["In", "8h", 0.2991, 0.2991, 0]], "relaxed_in": "r²SCAN", "starting_structure": "a calculated one from the Alexandria database"}, "ground_state": {"method": "r²SCAN", "program": "dft", "energy_above_hull_meV_per_atom": 11, "magnetic_order": "antiferromagnetic"}, "notes_on_the_results": {"notes": ["The plasma frequency is 2.45 eV in the ab plane and 2.74 along c, with a root mean square of 2.55. On their own k-mesh, these sums have 0.52 states per eV and atom at the Fermi level.", "The resistivity times λ is 27.7 × 10⁻¹⁶ Ω m² in the ab plane and 23.2 along c, with a harmonic mean of 26.0."]}, "run_times": {"this_property": ["r²SCAN single point with band energies, 3 runs (14 atoms, 320 k-points, spin-polarised): from 24 s (bands at 36 k-points) to 2.1 min (bands at 320 k-points) on 16 vCPUs (AMD EPYC), summing to 3.0 min.", "BoltzTraP2, band interpolation and Boltzmann transport, 2 runs (14 atoms, 16 bands): 3 s (80 irreducible k-points) and 4 s (36 irreducible k-points) on 4 vCPUs (Intel Xeon).", "Together these used 48 vCPU-minutes."]}}